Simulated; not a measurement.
{"formula": "Sn3N4", "space_group": "Fd-3m", "property": "the gap's shift by zero-point motion and by warming, and its slope", "method": {"name": "the gap with temperature, starting from the crystal as relaxed in r²SCAN", "program": "VASP 6.6.1; our DFT code; the learned potential PET-OMAD; the learned potential PET-MAD", "settings": {"functional": "r2SCAN"}, "run_in": "r²SCAN", "by_quantity": ["band gap: r²SCAN's gap plus its shift to 300 K, by r²SCAN's harmonic phonons, and in part a learned potential's expansion of a structure that it relaxed and DFT didn't", "slope of the gap with temperature, zero-point shift of the gap: r²SCAN's harmonic phonons, and in part a learned potential's expansion of a structure that it relaxed and DFT didn't"], "in_general": "Second-order perturbation theory (Allen, Heine and Cardona, non-adiabatic) shifts the ground state's band edges by PBEsol's or r²SCAN's harmonic phonons, corrected for long polar waves. Thermal expansion comes from a learned potential, which relaxes the crystal itself, and its effect from the ground state's method. Anharmonicity, spin–orbit coupling and excitons are omitted. PBE's zero-point shifts mostly lie within 25% of measured ones (Miglio and others, 2020), and slopes are usually too gentle. A run that names no functional takes r²SCAN where the tool allows that for the crystal, and otherwise PBEsol. In our tests on 15 crystals, r²SCAN's zero-point shifts were 40% over measured ones at the median. PBEsol's shifts are ABINIT's or Quantum ESPRESSO 7.5's, with our own pseudopotentials. r²SCAN's are VASP's, from displaced supercells. Our scripts join the sums and work out α, the expansion, supercells' force constants and, outside ABINIT, the longest waves."}, "values": {"zero-point_shift_of_the_gap_with_r²SCAN's_phonons_in_meV": -236, "shift_of_the_gap_at_300_K_from_the_static_crystal's_with_r²SCAN's_phonons_in_meV": -319, "change_of_the_gap_with_temperature_near_300_K_with_r²SCAN's_phonons_in_meV/K": -0.481, "change_of_the_gap_with_temperature_near_300_K_at_a_fixed_lattice_with_r²SCAN's_phonons_in_meV/K": -0.298, "zero-point_shift_of_the_gap_at_a_fixed_lattice_with_r²SCAN's_phonons_in_meV": -164, "shift_of_the_gap_at_300_K_at_a_fixed_lattice_with_r²SCAN's_phonons_in_meV": -218, "band_gap_at_300_K_with_r²SCAN's_phonons_in_eV": 0.6, "Fröhlich_coupling_α_of_the_more_strongly_coupled_carrier_with_r²SCAN's_phonons": 1.5}, "structure": {"origin_choice": 2, "cell": {"a": 9.037}, "sites": [["Sn", "8a", 0.125, 0.125, 0.125], ["Sn", "16d", 0.5, 0.5, 0.5], ["N", "32e", 0.259, 0.259, 0.259]], "relaxed_in": "r²SCAN", "starting_structure": "a calculated one from the Materials Project"}, "notes_on_the_results": {"notes": ["The gap with temperature, by the non-adiabatic theory of Allen, Heine and Cardona in VASP, with r²SCAN's electrons and harmonic phonons in the ground state's own cell. Between the ground state's band edges this calculation has a gap of 0.95 eV.", "At a fixed lattice, zero-point motion moves the valence edge (at Γ) by +109 meV and the conduction edge (at Γ) by −55, and so the gap by −164. At 300 K these are +144, −74 and −218 meV.", "For comparison, the long-range field of polar phonons alone would bind a hole by 122 meV (α = 1.5, with ⟨√m⟩² = 2.6 electron masses), and an electron by 27 meV (α = 0.33, with ⟨√m⟩² = 0.12 electron masses). That is Fröhlich's αħω, with ε∞ = 7.3, ε₀ = 15.3 and a mean polar phonon of 80 meV. The Born charges and ε∞ are by perturbation theory in our DFT code, with r²SCAN.", "The phonons' mean energy is 48 meV. The atoms' root mean square displacements along one axis at 0 and 300 K are, in pm: N 5.0 and 6.3; Sn 3.0 and 5.5.", "The thermal expansion is by the quasi-harmonic approximation to first order, in the learned potential PET-OMAD, on a structure that the potential relaxed and DFT didn't. Put on the ground state's own cell, it changes the volume by +0.73% at 0 K and +1.03% at 300 K. In r²SCAN that moves the gap by −71 and −101 meV, with a slope of −0.183 meV/K near 300 K. A second learned potential, PET-MAD, gives its own expansion, likewise of a structure that it relaxed, by which the gap in r²SCAN moves by −66 and −89 meV, with a slope of −0.151 meV/K. Such potentials' expansions are typically 10 to 20% off measurement.", "In all, the gap lies −236 meV from the static crystal's at 0 K, and −319 meV at 300 K. Near 300 K it changes by −0.481 meV/K: −0.298 by vibrations and −0.183 by expansion. With r²SCAN's static gap of 0.92 eV, that leaves 0.60 eV at 300 K.", "The phonons were calculated in one supercell, of 112 atoms and with one wave vector for its electrons, and interpolated to a mesh of 12×12×12, with a correction for longer polar waves. Halving that mesh moves the shifts at 0 and 300 K by 21 and 18 meV, and the slope by 0.02 meV/K. Another valley lies close to the valence edge, and may shift differently. The sum's broadening, of 20 meV, makes the polar phonons' part of the slope a tenth or two too steep."], "on_the_method": {"caveats": ["A second learned potential, PET-MAD, gives its own expansion, likewise of a structure that it relaxed, by which the gap in r²SCAN moves by −66 and −89 meV, with a slope of −0.151 meV/K. Such potentials' expansions are typically 10 to 20% off measurement."]}}, "run_times": {"this_calculation": ["Our DFT code, r²SCAN single point, 8 runs (14 atoms): from 4 s (5×5×5 k-mesh) to 5 s (6×6×6 k-mesh) on 4 vCPUs (AMD EPYC), summing to 33 s.", "Our DFT code, r²SCAN DFPT permittivity and Born charges with their ground state (14 atoms, 5×5×5 k-mesh, 7×7×7 k-mesh for the density and further k-points of its own for the field's response): 28 s on 4 vCPUs (AMD EPYC 9R05).", "The learned potential PET-OMAD, relaxation, and quasi-harmonic phonons in supercells (14-atom unit cell): 56 s on 4 vCPUs (Intel Xeon).", "Our DFT code, r²SCAN single point with band energies, 9 runs (14 atoms, 5×5×5 k-mesh): from 5 s (bands at 22 k-points) to 8 s (bands at 11 k-points) on 4 vCPUs, summing to 48 s.", "The learned potential PET-MAD, relaxation, and quasi-harmonic phonons in supercells (14-atom unit cell): 56 s on 4 vCPUs (Intel Xeon)."]}}